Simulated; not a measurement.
{"formula": "Cs3Al2Sb3", "space_group": "P2_1/m", "property": "point defect", "of": {"defect": "interstitial H"}, "method": {"name": "HSE06 supercell at one k-point, with the atoms held where r²SCAN+rVV10 left them after a search in PBEsol, and corrected for its size", "program": "VASP 6.6.1, with our DFT code for the band gap and the permittivities, and pydefect 0.10.1 for the correction", "known_error": "Hydrogen's levels were 0.09 eV from measured ones on average in eight semiconductors."}, "notes": ["Charges from +1 to −1 were calculated, in a supercell of 48 atoms whose images lie 10.7 Å apart. There, at one mean-value k-point, away from Γ, VASP relaxed eleven defect structures with PBEsol, and then, with r²SCAN+rVV10, the best at each charge that the defect held. A relaxation stops, often at its first step in the second functional, once it is predicted to gain under 4 meV more in the first or 8 meV in the second, and that gain is counted. One that runs out of steps may have up to 50 meV left. The size correction (after Kumagai and Oba) uses a static permittivity of 9.7 to 15.3 by axis.", "Only its likeliest places were calculated, so a lower one may have been missed. Only the nearest neighbours are listed, so longer bonds may be left out.", "The remaining notes are on the crystal's structure and ground state.", "Without spin–orbit coupling, a narrow gap in r²SCAN+rVV10 of a compound of Sb, Te, Hg or Tl can be too wide as well as too narrow."], "structure": {"cell": {"a": 8.562, "b": 6.374, "c": 11.609, "beta": 109.52}, "sites": [["Cs", "2e", 0.0352, 0.25, 0.1455], ["Cs", "2e", 0.3499, 0.25, 0.9416], ["Cs", "2e", 0.9632, 0.25, 0.5973], ["Al", "4f", 0.4886, 0.4992, 0.3476], ["Sb", "2e", 0.3171, 0.25, 0.4629], ["Sb", "2e", 0.6812, 0.25, 0.2682], ["Sb", "2e", 0.718, 0.25, 0.8219]], "relaxed_in": "r²SCAN+rVV10", "starting_structure": "a guess, made by putting other elements into another crystal's structure, and relaxing or resizing it with learned potentials"}, "values": {"host_band_gap_eV": 1.26, "stable_charges": [1, -1], "transition_levels": [{"charges": "+1/-1", "above_valence_band_eV": 0.78, "below_conduction_band_eV": 0.48}]}, "ground_state": {"method": "r²SCAN+rVV10", "program": "our DFT code", "energy_above_hull_meV_per_atom": 0, "magnetic_order": "none"}, "notes_on_the_results": {"notes": ["VASP then ran HSE06 on two of the defect's structures and on the perfect cell, with the atoms held. Those are the states that were stable in r²SCAN or might become so, and the hybrid hasn't tested any other charge. The valence-band top is the perfect cell's highest level, moved by r²SCAN's step from its k-point to the true top, and the gap of 1.3 eV is HSE06's by our DFT code. These values leave out spin–orbit coupling, which narrows the ground state's gap by 0.02 eV.", "As the Fermi level rises through the gap, the defect's charge goes from +1 to −1. (+1/−1) lies 0.78 eV above the valence-band top and 0.48 eV below the conduction-band bottom. It takes more than one electron at once (negative U), and there the charge 0 lies 0.43 eV higher by a hydrogen-like estimate.", "Counting from the valence-band top, the study from r²SCAN+rVV10's energies, in the same gap, has (+1/−1) at 0.71 eV.", "At a charge of +1, it has 1 Sb at 1.74 Å. At a charge of −1, it has 2 Al at 1.82 Å and 1 Cs at 2.67 Å."]}, "run_times": {"this_property": ["Our DFT code, r²SCAN single point (16 atoms, 18 k-points): 5 s on 4 vCPUs (AMD EPYC).", "Our DFT code, r²SCAN single point (16 atoms, 72 k-points): 6 s on 16 vCPUs (AMD EPYC).", "Our DFT code, r²SCAN single point with band energies, 2 runs (16 atoms, 18 k-points): 6 s (bands at 27 k-points) and 8 s (bands at 56 k-points) on 16 vCPUs (AMD EPYC).", "Our DFT code, r²SCAN single point with band energies (16 atoms, 36 k-points, bands at 4 k-points): 10 s on 4 vCPUs (AMD EPYC).", "Our DFT code, HSE06 single point with band energies (16 atoms, 24 k-points, bands at 4 k-points): 1.8 min on 32 vCPUs (AMD EPYC).", "Our DFT code, r²SCAN DFPT Γ-point phonons, permittivity and Born charges with their ground state (16 atoms, 36 k-points, further k-points of its own for the field's response): 71 s on 16 vCPUs (AMD EPYC).", "pydefect, finite-size charge corrections, 13 runs: 2 to 3 s each on 4 vCPUs (AMD EPYC), summing to 27 s.", "Its runs, timed or not, include those on the perfect crystal, and the semilocal search for the defect's structures."]}}